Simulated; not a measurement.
{"formula": "C6H18Cl3InO3S3", "space_group": "P-1", "property": "relaxed structure and formation energy", "method": {"name": "r²SCAN+rVV10", "program": "dft", "known_error": "On molecular and organic crystals with hydrogen in our tests, none with a Hubbard U, it put 14 formation energies 0.1 eV per atom below their measured enthalpies, and made volumes 5% too small, on average. Its competing phases and elements may have used any of our builds. Put on one zero, their energies agreed within 0.13 meV per atom in nine of ten, but about one magnetic run in fifty ended in another state."}, "notes": ["The hull is built from a list of measured and predicted phases of these elements, in the same method. Most of those were relaxed by a learned potential and then loosely by DFT, which in a few left the potential's cell as it was.", "The formation energy leaves out zero-point energy, which matters with so much hydrogen.", "The cohesive energy is relative to free atoms, and not to free molecules.", "An organic compound can lie far above the hull and still keep, since its bonds change only over high barriers.", "The groups are judged by their atoms' distances, and leave out bonds to metals.", "A label such as H1 counts that element's sites, in the structure's order.", "Our list of phases has no other structure of this formula, so none was compared.", "In a crystal of molecules, the gap in r²SCAN+rVV10 was typically 35 to 45% narrower than by G₀W₀ in our tests."], "caution": "Some of these results are doubtful; see the notes after them.", "values": {"formation_energy_eV_per_atom": -0.464, "energy_above_hull_meV_per_atom": 110, "cohesive_energy_eV_per_atom": 3.78, "band_gap_eV": 4.54, "gap_is_direct": false, "least_direct_gap_eV": 4.56, "density_g_per_cm3": 1.95, "volume_Å3_per_atom": 11.42, "magnetic_order": "none", "covalent_groups_of_non_metals_per_formula_unit": {"C2H6OS": 3}, "dimensions_of_bonding": 0, "is_polar": false, "nearest_neighbours_Å": {"H–C": 1.09, "O–S": 1.53, "In–O": 2.2, "In–Cl": 2.46}, "neighbours": {"In": "3 O (1 at 2.20, 1 at 2.21 and 1 at 2.22 Å) and 3 Cl (1 at 2.46, 1 at 2.48 and 1 at 2.49 Å) [InO₃Cl₃ octahedron, angles 78 to 98°]", "H1, H2, H3, H4, H5, H6, H7, H8, H9, H10, H11, H12, H13, H14, H15, H16, H17 and H18": "1 C at 1.09 Å", "C1, C2, C3, C4, C5 and C6": "3 H at 1.09 Å and 1 S at 1.77 to 1.79 Å", "O1, O2 and O3": "1 S at 1.53 to 1.54 Å and 1 In at 2.20 to 2.22 Å (S–O–In 119 to 125°)", "S1, S2 and S3": "1 O at 1.53 to 1.54 Å and 2 C at 1.77 to 1.79 Å", "Cl1, Cl2 and Cl3": "1 In at 2.46 to 2.49 Å"}, "lowest_mixture_of_other_formulas": [{"formula": "CH4", "space_group": "I-43m", "share_of_atoms": 0.441, "formation_energy_eV_per_atom": -0.258, "structure_is_from": "the Materials Project"}, {"formula": "InCl3·3H2O", "space_group": "P2_1/c", "share_of_atoms": 0.382, "formation_energy_eV_per_atom": -1.206}, {"formula": "C", "share_of_atoms": 0.088}, {"formula": "S", "share_of_atoms": 0.088}], "energy_above_that_mixture_meV_per_atom": 110}, "measured": ["Measured at 90 K: a = 7.773 Å, b = 8.795 Å, c = 13.479 Å, α = 81.83°, β = 79.43° and γ = 64.16° (Uhl et al., Energy & Environmental Science, 2015; COD 1540702). The relaxed volume is 4.5% smaller. In the measured cell, the relaxed fractional coordinates put the farthest atom 0.82 Å from its measured place.", "Measured: volume 11.96 Å³/atom (90 K, diffraction)."], "structure": {"cell": {"a": 7.815, "b": 8.707, "c": 13.185, "alpha": 76.68, "beta": 77.05, "gamma": 63.98}, "sites": [["In", "2i", 0.2397, 0.2233, 0.2531], ["H", "2i", 0.0658, 0.1713, 0.8396], ["H", "2i", 0.0991, 0.2304, 0.9542], ["H", "2i", 0.1039, 0.2463, 0.6427], ["H", "2i", 0.1491, 0.3551, 0.5142], ["H", "2i", 0.1564, 0.8648, 0.903], ["H", "2i", 0.2102, 0.2888, 0.8276], ["H", "2i", 0.1795, 0.8909, 0.0308], ["H", "2i", 0.2005, 0.901, 0.6725], ["H", "2i", 0.2809, 0.7845, 0.565], ["H", "2i", 0.2591, 0.6105, 0.4498], ["H", "2i", 0.3459, 0.1834, 0.5765], ["H", "2i", 0.3386, 0.7614, 0.3585], ["H", "2i", 0.367, 0.7231, 0.9644], ["H", "2i", 0.3622, 0.4999, 0.7903], ["H", "2i", 0.4264, 0.8794, 0.5928], ["H", "2i", 0.4782, 0.7145, 0.1566], ["H", "2i", 0.4917, 0.4578, 0.6075], ["H", "2i", 0.4979, 0.5303, 0.1096], ["C", "2i", 0.1645, 0.1909, 0.877], ["C", "2i", 0.1951, 0.2324, 0.5666], ["C", "2i", 0.2546, 0.8532, 0.9543], ["C", "2i", 0.2817, 0.8916, 0.5936], ["C", "2i", 0.3599, 0.6261, 0.3802], ["C", "2i", 0.5029, 0.5784, 0.1775], ["O", "2i", 0.302, 0.0595, 0.4058], ["O", "2i", 0.3622, 0.3701, 0.3091], ["O", "2i", 0.4546, 0.9498, 0.7825], ["S", "2i", 0.1606, 0.0831, 0.5093], ["S", "2i", 0.3074, 0.5646, 0.2742], ["S", "2i", 0.3728, -0.0061, 0.8948], ["Cl", "2i", 0.082, 0.5867, 0.6658], ["Cl", "2i", 0.1414, 1.0163, 0.2046], ["Cl", "2i", 0.2362, 0.4012, 0.0782]], "relaxed_in": "r²SCAN+rVV10", "before_relaxation": {"source": "a measured one from the Crystallography Open Database", "space_group": "P-1", "cell": {"a": 7.773, "b": 8.795, "c": 13.479, "alpha": 81.83, "beta": 79.43, "gamma": 64.16}, "sites": [["In", "2i", 0.2401, 0.1879, 0.2602], ["H", "2i", 0.071, 0.2015, 0.8307], ["H", "2i", 0.0892, 0.2946, 0.9193], ["H", "2i", 0.1173, 0.2508, 0.633], ["H", "2i", 0.1553, 0.342, 0.5251], ["H", "2i", 0.1851, 0.9107, 0.9099], ["H", "2i", 0.1861, 0.3183, 0.8062], ["H", "2i", 0.1925, 0.9755, 0.0135], ["H", "2i", 0.2149, 0.9152, 0.6534], ["H", "2i", 0.28, 0.8013, 0.559], ["H", "2i", 0.2893, 0.5944, 0.4363], ["H", "2i", 0.3321, 0.193, 0.5743], ["H", "2i", 0.3576, 0.7176, 0.3571], ["H", "2i", 0.3716, 0.8139, 0.9668], ["H", "2i", 0.3747, 0.5293, 0.8012], ["H", "2i", 0.4159, 0.8816, 0.5831], ["H", "2i", 0.4816, 0.6567, 0.1611], ["H", "2i", 0.4914, 0.472, 0.6168], ["H", "2i", 0.4931, 0.4944, 0.1146], ["C", "2i", 0.1552, 0.2387, 0.8566], ["C", "2i", 0.1959, 0.2342, 0.5663], ["C", "2i", 0.2688, 0.9247, 0.9507], ["C", "2i", 0.282, 0.8998, 0.584], ["C", "2i", 0.3741, 0.6004, 0.3738], ["C", "2i", 0.4993, 0.5388, 0.1759], ["O", "2i", 0.308, 0.0525, 0.4073], ["O", "2i", 0.3745, 0.3406, 0.3035], ["O", "2i", 0.4565, 0.986, 0.7774], ["S", "2i", 0.1646, 0.083, 0.5054], ["S", "2i", 0.3132, 0.5292, 0.2729], ["S", "2i", 0.3726, 0.0594, 0.8812], ["Cl", "2i", 0.0741, 0.6094, 0.6602], ["Cl", "2i", 0.1326, 0.9788, 0.2224], ["Cl", "2i", 0.2246, 0.3349, 0.0911]]}}, "notes_on_the_results": {"notes": ["DFT reaches this structure both by itself and after a learned potential has taken the relaxation's first steps. No distortion of lower symmetry was looked for, except any that an order of spins or orbitals brings, so the crystal may be unstable against one.", "The crystal's relaxation moved far from the starting structure.", "The strongest bonds, judged by their lengths, form separate InH₁₈C₆O₃S₃Cl₃ groups, and the shortest contact between those is H–H at 2.33 Å. Between atoms other than H it is C–O at 3.04 Å.", "The formation energy is relative to fcc In, H₂ molecules, graphite, O₂ molecules, orthorhombic S₈ and Cl₂ molecules.", "No moments survive from a start with parallel spins.", "The band gap is indirect, from Γ to a point near k = (0.21, 0.26, 0.24). At their nearest, the two edges' k-points lie 0.22 Å⁻¹ apart. The least direct gap lies at a point near k = (0.13, 0.2, 0.24). Here k is in the reciprocal axes of the conventional cell."]}, "run_times": {"relaxation_and_ground_state": ["The learned potential PET-MAD, first guess at the structure, which DFT may not use (68 atoms): 24 s on 4 vCPUs (Intel Xeon).", "r²SCAN+rVV10 single point, 2 runs (68 atoms, 12 k-points, spin-polarised): 15 to 17 s each on 16 vCPUs (AMD EPYC).", "r²SCAN+rVV10 relaxation, 5 runs (68 atoms): from 8 s (12 k-points, 2 steps) to 33 s (12 k-points, 13 steps) on 16 vCPUs (AMD EPYC), summing to 1.7 min.", "r²SCAN+rVV10 single point with band energies, 3 runs (68 atoms, 18 k-points): from 22 s (bands at 30 k-points) to 48 s (bands at 59 k-points) on 16 vCPUs, summing to 1.9 min.", "Together these used 67 vCPU-minutes."]}}